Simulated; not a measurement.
{"subject": "A step of wet etching: the Si–N bond of Si(NH₂)₂–NH in the ring Si(NH₂)₂NH(SiH₂NH), attacked in water by F⁻, with 3 further water molecules", "context": "The cluster is a free molecule that stands for one site of silicon nitride, with no lattice to hold it. The etchant is met in ammonium fluoride and buffered HF. Clusters and etchants are crossed systematically, so this needn't be a workable etch, and one step's rate isn't a film's etch rate.", "cluster_smiles": "N[Si:1]1(N)N[SiH2][NH:2]1", "etchant_smiles": "[F-:3]", "numbered_atoms": "1 is the centre, 2 leaves it, and 3 or an atom like it attacks. Protons on N, O, S and halogens are free to move, so the names are of the starting forms.", "total_charge": -1, "method": {"search": "A learned potential (OrbMol-v2), with a correction for the solvent that we fitted to DFT, searched at random for the complexes, intermediates and saddles, with protons passing directly or by way of the other molecules. It kept only paths on which the named etchant breaks the named bond, though a water may bind the centre too, and which leave the cluster's other bonds whole. So an attack by another of the molecules, on another bond or on a capping group may be faster. Most of that search ran on a quicker network that we taught to copy the potential, which then refined the lowest. All structures are closed shells, so no path by way of radicals, or of the solid's own electrons and holes, was searched.", "structures_and_vibrations": "B3LYP-D4 in PySCF, in a C-PCM continuum of water with SMD's radii (but at least 2 Å for metals), then converged the lowest candidates, followed each saddle downhill to both its ends by relaxations in short steps, and gave the vibrations, by differences of its forces. Its basis is def2-SVP on H to F, and def2-TZVP on heavier atoms without the main groups' f functions, with diffuse functions on N, chalcogens and halogens. Every structure, vibration and energy here is from DFT or beyond. ", "energies": "Final energies are single points by PySCF, in the def2-TZVPD basis with density fitting, in SMD's continuum of water at 25 °C, with SMD18's radii for Br and I and at least 2 Å for each metal. Elements past Kr have def2's scalar-relativistic core potentials, and there is no other relativity, no spin–orbit coupling and no counterpoise correction. The second continuum is C-PCM, with 1.2 times the van der Waals radii (1.32 Å for H, and at least 2.4 Å for metals) and no surface tensions. The values in a vacuum are on the same structures. There most ions with two or more negative charges don't bind their last electrons, which only the basis holds in. CCSD(T) is a composite estimate of its basis limit in a vacuum, with ωB97M-V's solvation energy added: Hartree–Fock in quadruple zeta, MP2's correlation extrapolated from triple and quadruple zeta (both by PySCF), and Psi4's DLPNO-CCSD(T) less its local MP2 in triple zeta, with its normal cut-offs, but for a tight one on pairs and looser ones on triples. The bases are jun-cc-pV(n+d)Z for H, B to F and Al to Cl, cc-pwCVnZ for the d block, and aug-cc-pwCVnZ less its highest diffuse shell for the heavier p block, with core potentials from Cu on. The d block's outer cores and the heavier p block's d shells are correlated, and other cores are frozen. On 14 small reactions of ours, the local approximation was 0.014 eV (0.6% of their mean size) from canonical CCSD(T) on average, and at most 0.04 eV (3%), and bound every complex a little too weakly.", "charges_and_bond_orders": "Charges, Wiberg's bond orders (both in intrinsic atomic orbitals) and frontier levels are ωB97M-V's in SMD. Atoms are numbered by their lines in that point's own structure, and angles are in degrees.", "free_energies": "A free energy adds to each method's energy the zero-point and thermal terms of a rigid rotor and harmonic oscillator, with Grimme's free-rotor entropy for soft modes, at 1 mol/L. Each state is the lowest arrangement that was found for it, with no symmetry number or entropy of conformers, so values are for one bond. Changes of conformer and of hydrogen bonds, the moves of protons away from an intermediate's centre or within the reactants' and products' complexes, and a metal's uptake of water are all taken to be fast.", "barriers_and_rates": "The barrier is the largest rise in free energy along the path, from the separate reactants, their complex, or any intermediate that is reached before that rise's top. B3LYP-D4, with estimated thermal terms, judges which minima off the path are so reached. But where such a minimum seemed deep enough to raise the barrier, and its way in lay within about 30 kJ/mol of that top, ωB97M-V at 25 °C settles it for all methods. Every method's barrier is along the path that is lowest by ωB97M-V, which needn't be its own lowest. Rates are Eyring's, with no tunnelling or recrossing. The continuum is that of pure water at 25 °C at every temperature, which is a rough stand-in for a hot or concentrated bath, and its own entropy is counted in the energy. Bringing molecules together costs a gas's entropy here, so a barrier from the separate reactants probably grows too fast with temperature, by roughly 15 kJ/mol in 100 K, and these rates give no reliable activation energy."}, "known_errors": "These calculations missed their check against measurements, in every method. On 31 measured rates of molecules in water, ωB97M-V's barriers are 13 kJ/mol (17%) off on average, which is over a hundredfold in rate. It orders 49 of 53 clearly different pairs of molecules' rates rightly, but its differences are about as far off as the measured ones are large. Against 19 etch rates of Si, Ge and their compounds, each taken as one site's barrier, it's 27 kJ/mol (30%) off, and orders only 16 of 21 clear pairs rightly, so it doesn't predict selectivities. Its 22 activation energies are 30 kJ/mol (51%) too low on average. No molecule tested an oxidation, fluoride's attack on Si, or any bond of Si or Ge but Si–O, and nothing tested HfO₂, ZrO₂, a low-k film or any III–V compound but AlN. For Si–N bonds, ωB97M-V's barriers are 38 kJ/mol (40%) too low on average against six etch rates of silicon nitride, and they wrongly make it faster than silica in dilute HF. In our own tests, three new searches in place of the one, with an earlier and less thorough way of following them up, moved 102 barriers by 4 kJ/mol (6%) on average, 13 of them by over 10, and by at most 26. Converging and vibrating the structures again in a triple-zeta basis on every atom moved 21 smaller cases' barriers by 1.2 kJ/mol (1.4%) on average, and by at most 4. The forces leave out the grid's response. Adding it, on a finer grid, moved 34 structures' free energies by 0.3 kJ/mol on average (0.4% of a typical barrier), and by at most 3.", "separate_reactants": {"about": "The zero of every level is the cluster alone at 1 mol/L, and the etchant together with its waters at 1 mol/L, each in the continuum.", "cluster": {"centre": "Si2", "centre's_charge": 1.74, "centre's_neighbours": [{"atoms": "Si2–N6", "group": "NH(Si), which leaves", "length_ang": 1.746, "bond_order": 0.72, "charge": -1.22, "hydrogen_bonds_accepted": 0}, {"atoms": "Si2–N1", "group": "NH₂", "length_ang": 1.708, "bond_order": 0.83, "charge": -1.05, "hydrogen_bonds_accepted": 0, "angle_from_the_leaving_atom": 110}, {"atoms": "Si2–N3", "group": "NH₂", "length_ang": 1.708, "bond_order": 0.83, "charge": -1.05, "hydrogen_bonds_accepted": 0, "angle_from_the_leaving_atom": 123}, {"atoms": "Si2–N4", "group": "NH(Si)", "length_ang": 1.746, "bond_order": 0.72, "charge": -1.22, "hydrogen_bonds_accepted": 0, "angle_from_the_leaving_atom": 86}], "highest_filled_eV": -9.117, "lowest_empty_eV": 0.886}, "etchant_with_its_waters": {"molecules": "F⁻ + 3 H₂O", "highest_filled_eV": -11.043, "imaginary_modes_counted_as_real_per_cm": ["44i"]}}, "mechanism": "associative: the centre takes a new group, and the bond breaks afterwards", "lowest_path_found": [{"point": "the reactants' complex", "molecules": "Si₂H₈N₄ + F⁻ + 3 H₂O", "free_energy_at_25_C_kJ_per_mol": {"ωB97M-V": 34.0, "PBE0-D3(BJ)": 27.8, "r²SCAN-D4": 27.3, "LC-ωPBE-D3(BJ)": 35.6, "CCSD(T)": 36.5, "ωB97M-V in C-PCM": 36.4}, "energy_without_thermal_terms_by_ωB97M-V_kJ_per_mol": -36.3, "centre": "Si2", "centre's_charge": 1.74, "centre's_neighbours": [{"atoms": "Si2–N6", "group": "NH(Si), which leaves", "length_ang": 1.732, "bond_order": 0.76, "charge": -1.22, "hydrogen_bonds_accepted": 0}, {"atoms": "Si2–N1", "group": "NH₂", "length_ang": 1.722, "bond_order": 0.79, "charge": -1.02, "hydrogen_bonds_accepted": 1, "angle_from_the_leaving_atom": 119}, {"atoms": "Si2–N3", "group": "NH₂", "length_ang": 1.724, "bond_order": 0.79, "charge": -1.02, "hydrogen_bonds_accepted": 1, "angle_from_the_leaving_atom": 112}, {"atoms": "Si2–N4", "group": "NH(Si)", "length_ang": 1.741, "bond_order": 0.75, "charge": -1.21, "hydrogen_bonds_accepted": 0, "angle_from_the_leaving_atom": 86}]}, {"point": "saddle 1", "what": "Between the two ends of its descents, Si2–F7 forms.", "unstable_mode_per_cm": "108i", "that_mode_mostly_changes": ["Si2–F7"], "free_energy_at_25_C_kJ_per_mol": {"ωB97M-V": 54.7, "PBE0-D3(BJ)": 57.3, "r²SCAN-D4": 49.5, "LC-ωPBE-D3(BJ)": 60.2, "CCSD(T)": 61.9, "ωB97M-V in C-PCM": 57.9}, "energy_without_thermal_terms_by_ωB97M-V_kJ_per_mol": -17.1, "centre": "Si2", "centre's_charge": 1.72, "centre's_neighbours": [{"atoms": "Si2–N6", "group": "NH(Si), which leaves", "length_ang": 1.764, "bond_order": 0.71, "charge": -1.21, "hydrogen_bonds_accepted": 0}, {"atoms": "Si2–N1", "group": "NH₂", "length_ang": 1.721, "bond_order": 0.81, "charge": -1.04, "hydrogen_bonds_accepted": 0, "angle_from_the_leaving_atom": 107}, {"atoms": "Si2–N3", "group": "NH₂", "length_ang": 1.747, "bond_order": 0.74, "charge": -1.0, "hydrogen_bonds_accepted": 1, "angle_from_the_leaving_atom": 107}, {"atoms": "Si2–N4", "group": "NH(Si)", "length_ang": 1.754, "bond_order": 0.72, "charge": -1.2, "hydrogen_bonds_accepted": 0, "angle_from_the_leaving_atom": 85}, {"atoms": "Si2–F7", "group": "F", "length_ang": 2.486, "bond_order": 0.12, "charge": -0.71, "hydrogen_bonds_accepted": 2, "angle_from_the_leaving_atom": 167}]}, {"point": "intermediate 1", "what": "an adduct", "molecules": "Si₂H₈N₄F⁻ + 3 H₂O", "free_energy_at_25_C_kJ_per_mol": {"ωB97M-V": 22.7, "PBE0-D3(BJ)": 20.1, "r²SCAN-D4": 13.4, "LC-ωPBE-D3(BJ)": 26.6, "CCSD(T)": 23.0, "ωB97M-V in C-PCM": 23.8}, "energy_without_thermal_terms_by_ωB97M-V_kJ_per_mol": -54.2, "centre": "Si2", "centre's_charge": 1.75, "centre's_neighbours": [{"atoms": "Si2–N6", "group": "NH(Si), which leaves", "length_ang": 1.917, "bond_order": 0.52, "charge": -1.19, "hydrogen_bonds_accepted": 1}, {"atoms": "Si2–N1", "group": "NH₂", "length_ang": 1.77, "bond_order": 0.7, "charge": -1.0, "hydrogen_bonds_accepted": 1, "angle_from_the_leaving_atom": 94}, {"atoms": "Si2–N3", "group": "NH₂", "length_ang": 1.768, "bond_order": 0.71, "charge": -0.99, "hydrogen_bonds_accepted": 1, "angle_from_the_leaving_atom": 94}, {"atoms": "Si2–N4", "group": "NH(Si)", "length_ang": 1.769, "bond_order": 0.71, "charge": -1.19, "hydrogen_bonds_accepted": 0, "angle_from_the_leaving_atom": 81}, {"atoms": "Si2–F7", "group": "F", "length_ang": 1.755, "bond_order": 0.45, "charge": -0.68, "hydrogen_bonds_accepted": 0, "angle_from_the_leaving_atom": 172}]}, {"point": "saddle 2", "what": "Between the two ends of its descents, H14 moves from O10 to N6.", "unstable_mode_per_cm": "1034i", "that_mode_mostly_changes": ["O10–H14", "N6–H14"], "free_energy_at_25_C_kJ_per_mol": {"ωB97M-V": 31.9, "PBE0-D3(BJ)": 25.2, "r²SCAN-D4": 14.8, "LC-ωPBE-D3(BJ)": 34.3, "CCSD(T)": 34.2, "ωB97M-V in C-PCM": 31.7}, "energy_without_thermal_terms_by_ωB97M-V_kJ_per_mol": -35.4, "centre": "Si2", "centre's_charge": 1.75, "centre's_neighbours": [{"atoms": "Si2–N6", "group": "NH₂(Si), which leaves", "length_ang": 2.012, "bond_order": 0.43, "charge": -1.08, "hydrogen_bonds_accepted": 0}, {"atoms": "Si2–N1", "group": "NH₂", "length_ang": 1.765, "bond_order": 0.7, "charge": -1.0, "hydrogen_bonds_accepted": 1, "angle_from_the_leaving_atom": 92}, {"atoms": "Si2–N3", "group": "NH₂", "length_ang": 1.732, "bond_order": 0.8, "charge": -1.04, "hydrogen_bonds_accepted": 0, "angle_from_the_leaving_atom": 92}, {"atoms": "Si2–N4", "group": "NH(Si)", "length_ang": 1.768, "bond_order": 0.69, "charge": -1.2, "hydrogen_bonds_accepted": 0, "angle_from_the_leaving_atom": 80}, {"atoms": "Si2–F7", "group": "F", "length_ang": 1.728, "bond_order": 0.47, "charge": -0.67, "hydrogen_bonds_accepted": 0, "angle_from_the_leaving_atom": 173}], "other_changing_bonds": [{"atoms": "N6–H14", "length_ang": 1.272, "bond_order": 0.46}, {"atoms": "O10–H14", "length_ang": 1.245, "bond_order": 0.41}]}, {"point": "intermediate 2", "what": "an adduct", "molecules": "Si₂H₉N₄F + OH⁻ + 2 H₂O", "free_energy_at_25_C_kJ_per_mol": {"ωB97M-V": 21.8, "PBE0-D3(BJ)": 20.5, "r²SCAN-D4": 11.5, "LC-ωPBE-D3(BJ)": 27.5, "CCSD(T)": 24.8, "ωB97M-V in C-PCM": 26.5}, "energy_without_thermal_terms_by_ωB97M-V_kJ_per_mol": -51.5, "centre": "Si2", "centre's_charge": 1.78, "centre's_neighbours": [{"atoms": "Si2–N6", "group": "NH₂(Si), which leaves", "length_ang": 2.173, "bond_order": 0.32, "charge": -1.0, "hydrogen_bonds_accepted": 0}, {"atoms": "Si2–N1", "group": "NH₂", "length_ang": 1.729, "bond_order": 0.79, "charge": -1.05, "hydrogen_bonds_accepted": 0, "angle_from_the_leaving_atom": 89}, {"atoms": "Si2–N3", "group": "NH₂", "length_ang": 1.746, "bond_order": 0.73, "charge": -1.02, "hydrogen_bonds_accepted": 1, "angle_from_the_leaving_atom": 89}, {"atoms": "Si2–N4", "group": "NH(Si)", "length_ang": 1.754, "bond_order": 0.71, "charge": -1.2, "hydrogen_bonds_accepted": 0, "angle_from_the_leaving_atom": 77}, {"atoms": "Si2–F7", "group": "F", "length_ang": 1.693, "bond_order": 0.51, "charge": -0.65, "hydrogen_bonds_accepted": 0, "angle_from_the_leaving_atom": 173}]}, {"point": "saddle 3", "what": "Between the two ends of its descents, Si2–N6 breaks and H24 moves from O8 to O10.", "unstable_mode_per_cm": "890i", "that_mode_mostly_changes": ["O10–H24", "O8–H24"], "free_energy_at_25_C_kJ_per_mol": {"ωB97M-V": 19.5, "PBE0-D3(BJ)": 16.7, "r²SCAN-D4": 6.0, "LC-ωPBE-D3(BJ)": 23.5, "CCSD(T)": 24.1, "ωB97M-V in C-PCM": 23.4}, "energy_without_thermal_terms_by_ωB97M-V_kJ_per_mol": -44.9, "note": "By ωB97M-V, with the thermal terms, it lies under a neighbouring minimum, and so is no barrier from that side.", "centre": "Si2", "centre's_charge": 1.78, "centre's_neighbours": [{"atoms": "Si2–N6", "group": "NH₂(Si), which leaves", "length_ang": 2.192, "bond_order": 0.31, "charge": -0.99, "hydrogen_bonds_accepted": 0}, {"atoms": "Si2–N1", "group": "NH₂", "length_ang": 1.725, "bond_order": 0.8, "charge": -1.05, "hydrogen_bonds_accepted": 0, "angle_from_the_leaving_atom": 89}, {"atoms": "Si2–N3", "group": "NH₂", "length_ang": 1.744, "bond_order": 0.74, "charge": -1.02, "hydrogen_bonds_accepted": 1, "angle_from_the_leaving_atom": 88}, {"atoms": "Si2–N4", "group": "NH(Si)", "length_ang": 1.753, "bond_order": 0.71, "charge": -1.2, "hydrogen_bonds_accepted": 0, "angle_from_the_leaving_atom": 77}, {"atoms": "Si2–F7", "group": "F", "length_ang": 1.69, "bond_order": 0.51, "charge": -0.65, "hydrogen_bonds_accepted": 0, "angle_from_the_leaving_atom": 173}], "other_changing_bonds": [{"atoms": "O8–H24", "length_ang": 1.205, "bond_order": 0.45}, {"atoms": "O10–H24", "length_ang": 1.225, "bond_order": 0.43}]}, {"point": "the products' complex", "molecules": "Si₂H₁₀N₄OF⁻ + 2 H₂O", "free_energy_at_25_C_kJ_per_mol": {"ωB97M-V": -59.5, "PBE0-D3(BJ)": -51.0, "r²SCAN-D4": -65.7, "LC-ωPBE-D3(BJ)": -50.6, "CCSD(T)": -57.0, "ωB97M-V in C-PCM": -56.9}, "energy_without_thermal_terms_by_ωB97M-V_kJ_per_mol": -143.6, "centre": "Si2", "centre's_charge": 1.78, "centre's_neighbours": [{"atoms": "Si2–N6", "group": "NH₂(Si), which leaves", "length_ang": 3.801, "bond_order": 0, "charge": -1.02, "hydrogen_bonds_accepted": 1}, {"atoms": "Si2–N1", "group": "NH₂", "length_ang": 1.771, "bond_order": 0.7, "charge": -1.0, "hydrogen_bonds_accepted": 1}, {"atoms": "Si2–N3", "group": "NH₂", "length_ang": 1.762, "bond_order": 0.72, "charge": -1.01, "hydrogen_bonds_accepted": 1}, {"atoms": "Si2–N4", "group": "NH(Si)", "length_ang": 1.761, "bond_order": 0.7, "charge": -1.18, "hydrogen_bonds_accepted": 0}, {"atoms": "Si2–F7", "group": "F", "length_ang": 1.799, "bond_order": 0.4, "charge": -0.67, "hydrogen_bonds_accepted": 0}, {"atoms": "Si2–O9", "group": "OH", "length_ang": 1.767, "bond_order": 0.56, "charge": -0.98, "hydrogen_bonds_accepted": 0}]}], "barrier": {"at_25_C_kJ_per_mol": {"ωB97M-V": 54.7, "PBE0-D3(BJ)": 57.3, "r²SCAN-D4": 49.5, "LC-ωPBE-D3(BJ)": 60.2, "CCSD(T)": 61.9, "ωB97M-V in C-PCM": 57.9}, "range_over_the_methods_kJ_per_mol": 12.4, "that_range_as_percent_of_ωB97M-V's_barrier": 23, "by_ωB97M-V_it_runs": "from the separate reactants to saddle 1", "its_parts_by_ωB97M-V_kJ_per_mol": {"energy_in_a_vacuum": -59.4, "the_continuum": 42.3, "zero_point_energy": 12.4, "thermal_enthalpy": -4.1, "minus_T_times_entropy": 63.4}, "the_same_rise_by_the_structures'_B3LYP-D4_kJ_per_mol": 63.2}, "rates": [{"celsius": 25, "barrier_by_ωB97M-V_kJ_per_mol": 54.7, "log10_of_the_rate_per_second_with_1_mol_per_L_of_etchant": {"ωB97M-V": 3.2, "PBE0-D3(BJ)": 2.8, "r²SCAN-D4": 4.1, "LC-ωPBE-D3(BJ)": 2.2, "CCSD(T)": 1.9, "ωB97M-V in C-PCM": 2.7}, "log10_of_the_dilute_rate_constant_from_the_separate_reactants_by_ωB97M-V_L_per_mol_s": 3.2}, {"celsius": 80, "barrier_by_ωB97M-V_kJ_per_mol": 66.2, "log10_of_the_rate_per_second_with_1_mol_per_L_of_etchant": {"ωB97M-V": 3.1, "PBE0-D3(BJ)": 2.7, "r²SCAN-D4": 3.8, "LC-ωPBE-D3(BJ)": 2.3, "CCSD(T)": 2.0, "ωB97M-V in C-PCM": 2.6}}], "net_reaction": {"about": "That bond's reaction with the neutral reagent, between separate molecules in the continuum with no explicit water, each at 1 mol/L but for water, which is pure. Against eight measured equilibria, ωB97M-V's net reactions are 28 kJ/mol (109%) too favourable for the four in which HF replaces a borate's OH, and 6 (47%) off on average for the rest. Against the NBS tables (Wagman et al., J. Phys. Chem. Ref. Data 11, Suppl. 2, 1982), ωB97M-V in SMD hydrates a lone HF 14 kJ/mol (43%) too weakly, and a water 4 kJ/mol (16%) too strongly, which by itself makes the side with HF too high.", "smiles": "F + N[Si]1(N)N[SiH2]N1 >> N[SiH2]N[Si](N)(N)F", "free_energy_at_25_C_kJ_per_mol": {"ωB97M-V": -131.6, "PBE0-D3(BJ)": -125.6, "r²SCAN-D4": -136.2, "LC-ωPBE-D3(BJ)": -127.0, "CCSD(T)": -128.3, "ωB97M-V in C-PCM": -130.6}, "energy_without_thermal_terms_by_ωB97M-V_kJ_per_mol": -168.6}, "other_saddles_or_held_points": {"about": "These are the structures' own B3LYP-D4 energies, with no thermal terms, above the reactants' complex. None is on the paths above.", "list": [{"between": ["intermediate 1", "an adduct"], "is_a_saddle": true, "energy_kJ_per_mol": 15.1, "changing_bonds_ang": ["N–H 1.30", "O–H 1.22"]}]}, "starts_in_the_search": 9359, "series": ["Si(NH₂)₂ in a ring of NH and SiH₂, in which what changes is the ring's size", "Si(NH₂)₂–NH in the ring Si(NH₂)₂NH(SiH₂NH) with each etchant"], "structures_ang": {"the separate cluster": ["N -1.370 1.472 0.469", "Si -0.009 0.477 0.195", "N 1.315 1.422 0.716", "N 0.130 -1.154 0.803", "Si 0.036 -1.875 -0.768", "N -0.102 -0.263 -1.384", "H -2.292 1.193 0.141", "H -1.432 2.076 1.285", "H 1.346 2.427 0.559", "H 2.249 1.024 0.769", "H 0.429 -1.512 1.703", "H 1.241 -2.639 -1.189", "H -1.138 -2.753 -1.020", "H -0.403 0.104 -2.280"], "the reactants' complex": ["N 0.093 -1.474 -1.490", "Si 1.119 -0.622 -0.400", "N 1.542 0.807 -1.267", "N 2.312 -1.616 0.387", "Si 1.720 -1.245 1.975", "N 0.536 -0.257 1.190", "F -2.743 1.590 -0.153", "O -0.859 2.378 -1.808", "O -1.556 1.799 2.115", "O -2.678 -0.981 -0.671", "H 0.019 -1.157 -2.456", "H 0.083 -2.492 -1.453", "H 2.121 1.490 -0.780", "H 1.875 0.707 -2.227", "H 2.980 -2.292 0.037", "H 1.200 -2.406 2.746", "H 2.666 -0.524 2.868", "H -0.150 0.414 1.533", "H -0.067 1.834 -1.592", "H -1.564 2.076 -1.177", "H -2.144 1.409 2.778", "H -2.054 1.721 1.248", "H -1.743 -1.147 -0.932", "H -2.711 -0.008 -0.472"], "saddle 1": ["N 2.124 -0.291 -1.296", "Si 0.603 -0.594 -0.552", "N -0.738 -0.450 -1.662", "N 0.253 -0.176 1.115", "Si 0.222 -1.822 1.647", "N 0.631 -2.259 0.031", "F 0.415 1.866 -0.858", "O 2.067 2.427 1.047", "O -1.908 2.467 0.164", "O -3.072 -0.134 -0.218", "H 2.299 0.658 -1.619", "H 2.948 -0.655 -0.820", "H -0.844 -1.258 -2.277", "H -0.724 0.397 -2.230", "H -0.246 0.636 1.460", "H -1.099 -2.293 2.152", "H 1.221 -2.197 2.688", "H 1.038 -3.098 -0.366", "H 1.992 1.607 1.560", "H 1.438 2.257 0.288", "H -2.399 1.622 0.107", "H -1.017 2.250 -0.227", "H -2.226 -0.313 -0.734", "H -2.976 -0.647 0.599"], "intermediate 1": ["N -0.438 -1.972 -1.165", "Si 0.135 -0.344 -0.772", "N -0.630 1.057 -1.534", "N 1.451 -0.133 0.392", "Si 0.518 -0.213 1.826", "N -0.894 -0.208 0.839", "F 1.274 -0.430 -2.105", "O -1.982 2.326 1.250", "O 1.307 -3.690 0.148", "O 0.258 3.361 -0.322", "H -1.364 -2.221 -0.822", "H -0.365 -2.245 -2.145", "H -1.610 1.200 -1.294", "H -0.522 1.122 -2.546", "H 2.441 -0.043 0.197", "H 0.676 0.947 2.752", "H 0.711 -1.425 2.679", "H -1.675 -0.838 1.019", "H -1.629 1.397 1.101", "H -1.305 2.879 0.815", "H 0.674 -3.069 -0.325", "H 1.920 -3.095 0.605", "H 1.035 3.131 0.208", "H 0.013 2.508 -0.801"], "saddle 2": ["N -0.920 -1.159 0.820", "Si 0.391 -1.411 -0.336", "N 0.143 -2.388 -1.745", "N 1.856 -0.463 -0.050", "Si 1.509 0.931 -0.969", "N -0.078 0.280 -1.320", "F 0.965 -2.766 0.570", "O -1.188 2.653 1.847", "O 0.267 0.399 2.758", "O -2.075 1.523 -0.427", "H -1.724 -0.626 0.492", "H -1.246 -2.000 1.295", "H 0.012 -1.998 -2.672", "H -1.078 0.925 -0.872", "H 2.661 -0.749 0.498", "H 1.478 2.215 -0.220", "H 2.339 1.161 -2.185", "H -0.289 0.152 -2.313", "H -0.648 1.927 2.228", "H -1.532 2.267 0.991", "H 1.169 0.485 2.413", "H 0.480 -3.345 -1.779", "H -0.185 -0.190 2.073", "H -2.308 2.180 -1.099"], "intermediate 2": ["N -0.251 2.076 2.217", "Si -0.243 0.450 1.630", "N -1.555 -0.206 0.684", "N 1.274 -0.428 1.569", "Si 2.036 0.109 0.145", "N 0.664 1.158 -0.215", "F -0.775 -0.224 3.089", "O -1.013 0.501 -2.333", "O -0.873 -2.770 -0.326", "O -0.031 -1.791 -2.798", "H -0.258 2.868 1.581", "H -0.786 2.281 3.058", "H -2.434 -0.335 1.184", "H -1.735 0.204 -0.234", "H 1.558 -1.120 2.255", "H 3.289 0.888 0.316", "H 2.264 -0.909 -0.910", "H 0.862 2.161 -0.238", "H 0.080 0.934 -1.067", "H -0.931 1.075 -3.107", "H -0.552 -2.501 -1.219", "H -1.106 -1.901 0.097", "H 0.930 -1.690 -2.733", "H -0.416 -0.828 -2.642"], "saddle 3": ["N 0.585 1.834 2.414", "Si 0.277 0.280 1.729", "N -1.294 -0.088 1.066", "N 1.592 -0.768 1.233", "Si 2.059 -0.209 -0.306", "N 0.833 1.062 -0.242", "F -0.019 -0.479 3.209", "O -1.156 -1.352 -2.893", "O -1.166 -2.517 -0.438", "O -1.380 0.905 -2.023", "H 0.742 1.905 3.417", "H 1.065 2.573 1.911", "H -2.038 -0.214 1.752", "H -1.635 0.481 0.293", "H 1.921 -1.560 1.776", "H 3.427 0.357 -0.416", "H 1.843 -1.135 -1.443", "H 1.181 2.023 -0.243", "H 0.057 1.015 -0.943", "H -1.966 -1.567 -3.377", "H -1.170 -2.140 -1.359", "H -1.191 -1.712 0.139", "H -1.284 1.524 -2.761", "H -1.285 -0.221 -2.497"], "the products' complex": ["N -1.973 -0.491 1.424", "Si -0.272 -0.391 0.942", "N 1.009 0.152 2.024", "N 0.074 -0.632 -0.768", "Si 0.148 0.602 -1.955", "N 1.351 1.839 -1.673", "F -0.561 1.333 0.519", "O -3.015 -1.562 -0.925", "O 0.060 -2.071 1.381", "O 3.159 0.726 0.266", "H -2.188 -1.158 2.164", "H -2.730 -1.173 -0.045", "H 1.282 -0.495 2.762", "H 0.505 -1.519 -1.018", "H -0.460 -2.705 0.870", "H 0.580 -0.039 -3.229", "H -1.189 1.209 -2.188", "H 1.062 2.622 -1.085", "H -2.191 -1.502 -1.436", "H -2.447 0.389 1.618", "H 1.811 2.207 -2.507", "H 2.456 0.469 0.924", "H 2.624 1.102 -0.476", "H 0.905 1.087 2.414"]}, "run_times": ["search by a learned potential (OrbMol-v2) plus a model of solvation (24 atoms): 541 s on 32 vCPUs (Intel Xeon).", "convergence of saddles, with the descents to their ends, by B3LYP-D4 in C-PCM water, in PySCF, 4 runs (24 atoms): 366 to 976 s each on 8 vCPUs (AMD EPYC, Intel Xeon).", "relaxation of the lowest candidates by B3LYP-D4 in C-PCM water, in PySCF, 4 runs (24 atoms): 322 to 500 s each on 8 vCPUs (AMD EPYC, Intel Xeon).", "vibrations by B3LYP-D4 in C-PCM water, in PySCF, 9 runs (14 to 24 atoms): 101 to 548 s each on 16 vCPUs (AMD EPYC, Intel Xeon).", "def2-TZVPD single points in PySCF, in four functionals in SMD water, and in ωB97M-V also in C-PCM and a vacuum, 12 runs (2 to 24 atoms): 11 to 839 s each on 4 vCPUs (AMD EPYC, Intel Xeon).", "search by a learned potential (OrbMol-v2) plus a model of solvation, 3 runs (10 to 16 atoms): 87 to 170 s each on 16 vCPUs (AMD EPYC, Intel Xeon).", "relaxation of the lowest candidates by B3LYP-D4 in C-PCM water, in PySCF, 4 runs (2 to 16 atoms): 12 to 212 s each on 4 vCPUs (AMD EPYC, Intel Xeon).", "vibrations by B3LYP-D4 in C-PCM water, in PySCF, 2 runs (2 to 10 atoms): 7 to 75 s each on 4 vCPUs (AMD EPYC, Intel Xeon).", "search by a learned potential (OrbMol-v2) plus a model of solvation (2 atoms): 11 s on 4 vCPUs (AMD EPYC)."]}